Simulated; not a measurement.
{"formula": "NiAl", "space_group": "Pm-3m", "property": "relaxed structure and ground state", "method": {"name": "BLYP", "program": "dft", "in_general": "The crystal is relaxed with density functional theory in a plane-wave PAW code, using BLYP, a GGA functional, with spin. DFT starts from a learned potential's guess (PET-MAD or PET-OMat) where that lies near the starting structure, and from the starting structure too where the guess goes far. A few collinear magnetic orders are tried wherever a moment survives, and the relaxation keeps the starting symmetry unless such an order lowers it. All this is at 0 K, for perfectly ordered crystals, without zero-point energy, spin–orbit coupling, a Hubbard U or long-range dispersion forces."}, "values": {"volume_Å3_per_atom": 12.48, "density_g_per_cm3": 5.7, "formation_energy_eV_per_atom": -0.64, "band_gap_eV": 0.0, "magnetic_order": "none"}, "structure": {"cell": {"a": 2.922}, "sites": [["Ni", "1a", 0, 0, 0], ["Al", "1b", 0.5, 0.5, 0.5]], "relaxed_in": "BLYP", "starting_structure": "a measured one from the Crystallography Open Database", "before_relaxation": {"space_group": "Pm-3m", "cell": {"a": 2.881}, "sites": [["Ni", "1a", 0, 0, 0], ["Al", "1b", 0.5, 0.5, 0.5]]}}, "measured": ["Measured at an unlisted temperature: a = 2.881 Å (Wyckoff, Crystal Structures, volume 1, 1963; COD 9008802). The relaxed volume is 4.3% larger."], "notes_on_the_results": {"notes": ["Relaxed NiAl: space group Pm-3m, 2 atoms in the primitive cell, 12.48 Å³ per atom, 5.70 g/cm³", "Neighbours: Ni has 8 Al at 2.53 Å and 6 Ni at 2.92 Å. Al has 8 Ni at 2.53 Å and 6 Al at 2.92 Å.", "Formation energy: −0.640 eV per atom, from ferromagnetic fcc Ni (space group Fm-3m) and fcc Al (space group Fm-3m).", "Magnetism: no moments. No lower state came from starting with parallel spins.", "Band gap (BLYP): none, so it is a metal. The density of states at the Fermi level, averaged over about 0.1 eV, is 0.42 per eV per atom."]}, "run_times": {"this_calculation": ["BLYP single point, 4 runs (2 atoms): from 1 s (500 k-points, spin-polarised) to 2 s (2,000 k-points, spin-polarised, light settings) on 4 vCPUs (AMD EPYC), summing to 5 s.", "BLYP relaxation, 2 runs (2 atoms): 4 s (3,456 k-points, 5 steps) and 5 s (8,788 k-points, 4 steps) on 4 vCPUs (AMD EPYC).", "BLYP single point with band energies (2 atoms, 2,048 k-points, bands at 288 k-points): 1 s on 4 vCPUs (AMD EPYC).", "Together these used 60 vCPU-seconds."]}}